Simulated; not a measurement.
{"formula": "Nb", "space_group": "Im-3m", "property": "relaxed structure and ground state", "method": {"name": "r²SCAN+D4", "program": "dft", "in_general": "The crystal is relaxed with density functional theory in a plane-wave PAW code, using r²SCAN+D4, with spin. That is r²SCAN, a meta-GGA functional, with the D4 correction for dispersion forces. DFT starts from a learned potential's guess (PET-MAD or PET-OMat) where that lies near the starting structure, and from the starting structure too where the guess goes far. A few collinear magnetic orders are tried wherever a moment survives, and the relaxation keeps the starting symmetry unless such an order lowers it. All this is at 0 K, for perfectly ordered crystals, without zero-point energy, spin–orbit coupling or a Hubbard U. D4 adds an attraction between pairs of atoms, whose strength goes by their elements, their numbers of neighbours and their estimated charges, and a term for triples. For many elements the pairs' strength can change abruptly with the number of neighbours, which put steps of up to 40 meV per atom in the energies of their measured crystals as we scaled the cells. Such steps turned up with Be, Na, Mg, K, Ca, Cr, Mn, Fe, Co, Ni, Rb, Sr, Tc, Ru, Pd, In, Sn, Cs, Ba, Eu, Re, Os, Tl and Pb, though seldom with some of them. Smaller ones, of up to about 7 meV per atom, also turned up with some of the other elements, most often Mo and W."}, "values": {"volume_Å3_per_atom": 17.92, "density_g_per_cm3": 8.61, "formation_energy_eV_per_atom": 0.0, "band_gap_eV": 0.0, "magnetic_order": "none"}, "structure": {"cell": {"a": 3.297}, "sites": [["Nb", "2a", 0, 0, 0]], "relaxed_in": "r²SCAN+D4", "starting_structure": "a measured one from the Crystallography Open Database", "before_relaxation": {"space_group": "Im-3m", "cell": {"a": 3.306}, "sites": [["Nb", "2a", 0, 0, 0]]}}, "measured": ["Measured at an unlisted temperature: a = 3.300 Å (Wyckoff, Crystal Structures, volume 1, 1963; COD 9008546). The relaxed volume is 0.3% smaller.", "The calculation began from the structure of COD 1539041 (Roberge, Journal of the Less-Common Metals 40, 161, 1975)."], "notes_on_the_results": {"notes": ["Relaxed Nb: space group Im-3m, 1 atom in the primitive cell, 17.92 Å³ per atom, 8.61 g/cm³", "Neighbours: Nb has 14 Nb (8 at 2.86 and 6 at 3.30 Å).", "Formation energy: 0.000 eV per atom, from bcc Nb (space group Im-3m).", "Magnetism: no moments. No lower state came from starting with parallel or opposed spins.", "Band gap (r²SCAN+D4): none, so it is a metal. The density of states at the Fermi level, averaged over about 0.1 eV, is 1.41 per eV per atom."]}, "run_times": {"this_calculation": ["r²SCAN+D4 single point, 7 runs: from 1 s (1 atom, 2,916 k-points, light settings) to 8 s (2 atoms, 2,048 k-points, spin-polarised, light settings) on 4 vCPUs (AMD EPYC), summing to 22 s.", "r²SCAN+D4 relaxation, 2 runs (1 atom): 4 s (17×17×17 k-mesh, 5 steps) and 8 s (23×23×23 k-mesh, 4 steps) on 4 vCPUs (AMD EPYC).", "r²SCAN+D4 single point with band energies (1 atom, 14×14×14 k-mesh, bands at 376 k-points): 3 s on 4 vCPUs (AMD EPYC).", "Together these used 2.5 vCPU-minutes."]}}